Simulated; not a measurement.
{"formula": "K2Te2O5", "space_group": "P2_1/c", "property": "electronic permittivity and Born charges", "method": {"name": "HSE06 perturbation theory, with the ions held, on the structure from r²SCAN", "program": "dft", "known_error": "In our tests of HSE06 on 19 crystals without moments, the electronic permittivity was typically 2% from the measured one, and at worst 35% too low."}, "notes": ["The indices and the reflectance, at normal incidence, hold well below the gap and above the vibrations, and the polarisability is by Clausius and Mossotti's relation. A single permittivity is a mean over directions, and the single index and the reflectance follow from the mean electronic permittivity. The principal indices are listed lowest first, and the birefringence is their spread.", "Tensors have x along a and y in the plane of a and b, and a Born tensor is that of the atom at its site's listed position, with a row for each direction of the field. An element's sites are numbered in the structure's order.", "The structure's stability wasn't tested in HSE06.", "The values leave out spin–orbit coupling.", "The remaining notes are on the crystal's structure and ground state.", "The gap in r²SCAN is typically 20 to 30% too narrow, by our tests."], "values": {"electronic_permittivity": 3.25, "refractive_index": 1.8, "principal_refractive_indices": [1.73, 1.79, 1.882], "birefringence": 0.152, "reflectance_below_the_gap": 0.082, "electronic_polarisability_Å3_per_formula_unit": 16.5, "electronic_permittivity_tensor": [[3.04, 0, 0.16], [0, 3.2, 0], [0.16, 0, 3.49]], "born_charges_e": [{"site": "K1", "mean": 1.25, "tensor": [[1.36, -0.02, 0.03], [0.1, 1.23, 0.01], [0.11, 0.08, 1.16]]}, {"site": "K2", "mean": 1.24, "tensor": [[1.3, 0.22, -0.04], [0.1, 1.23, 0.03], [-0.1, 0.09, 1.17]]}, {"site": "Te1", "mean": 2.95, "tensor": [[3.31, 0.44, 0.37], [0.79, 2.69, 0.82], [0.8, 0.87, 2.85]]}, {"site": "Te2", "mean": 3.97, "tensor": [[2.44, 0.16, 0.82], [1.04, 3.93, 1.21], [0.41, 0.37, 5.54]]}, {"site": "O1", "mean": -1.54, "tensor": [[-1.84, -0.78, -0.01], [-0.3, -1.6, -0.03], [0.12, 0.15, -1.19]]}, {"site": "O2", "mean": -1.85, "tensor": [[-1.44, -0.39, 0.04], [-0.45, -1.44, -0.54], [0.08, 0.09, -2.66]]}, {"site": "O3", "mean": -2.22, "tensor": [[-2.06, -1.26, -0.97], [-1.05, -2.11, -0.93], [-1.07, -1.07, -2.5]]}, {"site": "O4", "mean": -1.65, "tensor": [[-1.63, -0.6, -0.09], [-0.75, -1.99, -0.01], [-0.26, -0.38, -1.33]]}, {"site": "O5", "mean": -2.14, "tensor": [[-1.44, -0.09, -0.15], [-0.21, -1.94, 1.19], [-0.09, 1.36, -3.04]]}]}, "structure": {"cell": {"a": 7.749, "b": 15.253, "c": 5.489, "beta": 94.09}, "sites": [["K", "4e", 0.1188, 0.1814, 0.2363], ["K", "4e", 0.3726, 0.0675, 0.7667], ["Te", "4e", 0.1204, 0.5627, 0.7515], ["Te", "4e", 0.4165, 0.6835, 0.1956], ["O", "4e", 0.0519, 0.146, 0.7264], ["O", "4e", 0.1439, 0.5614, 0.4169], ["O", "4e", 0.3173, 0.6358, 0.8382], ["O", "4e", 0.4335, 0.0904, 0.267], ["O", "4e", 0.4445, 0.2448, 1.0019]], "relaxed_in": "r²SCAN", "starting_structure": "a calculated one from the Materials Project"}, "ground_state": {"method": "r²SCAN", "program": "dft", "energy_above_hull_meV_per_atom": 0, "magnetic_order": "none"}, "run_times": {"this_property": ["HSE06 single point (36 atoms, 6 k-points): 29 s on 16 vCPUs (Intel Xeon).", "HSE06 DFPT permittivity and Born charges with their ground state (36 atoms, 6 k-points, further k-points of its own for the field's response): 2.5 min on 32 vCPUs (Intel Xeon).", "Together these used 87 vCPU-minutes."]}}